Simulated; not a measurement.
{"formula": "CaLaRu2Ge2", "space_group": "P4mm", "property": "Mössbauer parameters", "of": {"nucleus": "99Ru"}, "method": {"name": "r²SCAN", "program": "dft", "known_error": "In our tests its isomer shifts missed 11 measured ones by 0.06 mm/s on average, of a range of 1.9."}, "notes": ["The parameters are for atoms at rest. Velocities are for the γ ray of 89.4 keV. The coupling is eQVzz, for the excited level's tabulated quadrupole moment Q of +231 mb (Stone, IAEA, INDC(NDS)-0833, 2021).", "The isomer shift is against Ru metal, from the density at the nucleus by a straight line that is fitted to the measured shifts of 11 sites. Four of those are complex ions, which we calculated in salts of our own choice. We haven't compared this nucleus's calculated couplings with measured ones."], "values": {"sites": {"Ru": {"isomer_shift_mm_per_s": -0.43, "quadrupole_coupling_mm_per_s": 0.42, "Vzz_1e21_V_per_m2": 5.39, "asymmetry": 0.5, "Vzz_axis": "along c"}}}, "structure": {"cell": {"a": 4.345, "c": 6.802}, "sites": [["Ca", "1a", 0, 0, 0], ["La", "1b", 0.5, 0.5, 0.3777], ["Ru", "2c", 0.5, 0, 0.6919], ["Ge", "1a", 0, 0, 0.5078], ["Ge", "1b", 0.5, 0.5, 0.8735]], "relaxed_in": "r²SCAN", "starting_structure": "a calculated one from the Open Quantum Materials Database"}, "ground_state": {"method": "r²SCAN", "program": "dft", "energy_above_hull_meV_per_atom": 0, "magnetic_order": "none"}, "notes_on_the_results": {"notes": ["By Löwdin's projections, Ru's d orbitals hold 7.50 electrons, and dxy + dx²−y² − (dxz + dyz)/2 − dz² is −0.24, with z along the axis of Vzz. These counts move charge from anions to cations, so they compare only between sites with like neighbours, and to about 0.03 electron. A positive imbalance makes Vzz more positive, but uneven p orbitals, which aren't counted, often outweigh it."]}, "run_times": {"this_property": ["r²SCAN single point with electric field gradients (6 atoms, 3,072 k-points): 19 s on 16 vCPUs (AMD EPYC).", "r²SCAN single point with electric field gradients (6 atoms, 1,440 k-points): 42 s on 4 vCPUs (AMD EPYC).", "r²SCAN single point (6 atoms, 640 k-points): 25 s on 4 vCPUs (AMD EPYC).", "Together these used 9.5 vCPU-minutes."]}}